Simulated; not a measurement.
{"reaction": "[BCl2I]2 → 2 BCl2I", "what": "Splitting the dimer of dichloroiodoborane, in the gas", "about": "Each species is calculated as one uncharged molecule in vacuum, in its lowest form found, whatever its form in a real solid, liquid or vapour. Molecules are chosen to fill series, and some have never been made.", "series": ["Splitting the dimer of MCl2I, in the gas", "Splitting the dimer of BIZ2, in the gas", "Splitting the dimer of BCl2Z, in the gas"], "method": {"program": "The DFT code, in Gaussian basis sets, with all electrons and scalar relativity (X2C).", "structures": "Shapes, conformers and spins were searched with the learned potential OrbMol-v2. The lowest few of each spin were then relaxed in PBE0-D3(BJ), which also gave the harmonic vibrations. That used x2c-TZVPPall on C and H, and the energies' basis on other atoms.", "energies": "Single points on those structures, each with a search for lower electronic states, in x2c-TZVPPall (quadruple zeta from K on) with added diffuse functions, and with no counterpoise correction. Open shells are unrestricted, and so is a singlet where that lowers it. Each species has the spin that is lowest in ωB97M-V, which is the main method. ωB97M(2) is a double hybrid.", "CCSD(T)": "On restricted Hartree–Fock orbitals, in x2c-TZVPPall, plus MP2's change on going to x2c-QZVPPall with added diffuse functions. Hf to Hg instead have cc-pwCVTZ-PP and cc-pwCVQZ-PP, with core potentials. The valence is correlated, with any shells just under it, and the rest is frozen. It isn't extrapolated to a complete basis.", "thermal_terms": "An ideal gas at 1 bar, of rigid rotors with PBE0-D3(BJ)'s unscaled harmonic vibrations. The entropy of modes under about 100 cm⁻¹ is damped by Grimme's formula. Only one conformer counts, so entropies and free energies of floppy molecules are rough. All the methods share these terms, and the spin–orbit shift.", "charges_and_bond_orders": "Intrinsic charges and spin populations come from the DFT code's own form of intrinsic atomic orbitals, and bond orders are Wiberg–Mayer indices in similar orbitals.", "spin_orbit_coupling": "Its shift is that of self-consistent two-component PBE0, in a triple-zeta basis with spin–orbit core potentials on heavy atoms. A light degenerate radical has its first-order lowering instead, and a free F, Cl or Br atom has its hydride's shift plus that lowering (an atom's from the DFT code's built-in PBE atom)."}, "check_against_measurements": "This reaction counts as unchecked, as the check had too few cases like it. On 20 measured enthalpies of splitting dimers (halides of Li, Na, K, Al, Ga, In, Sn and Fe, and Al2Me6), ωB97M-V is off by a mean of 5 kJ/mol (3.1%), and passes the marks that were set beforehand.", "check_of_the_search": "Of 139 random reactions that were searched again, with 2.5 times the effort and other random starts, 0 of 263 species and 2 of 32 saddles came out over 4 kJ/mol lower. The largest fall in a barrier was 41 kJ/mol (13%). The reaction enthalpies moved by a mean of 0.1 kJ/mol (0.04%). That leaves out 1 whose repeat hadn't ended.", "products_less_reactants": {"enthalpy_at_298_K_kJ_per_mol": {"ωB97M-V": 12.3, "PBE0-D3(BJ)": 12.1, "r²SCAN-D4": 8.2, "ωB97M(2)": 10.4, "CCSD(T)": 11.0}, "agreement": "The 5 values agree on its sign. They span 4 kJ/mol, or 33% of ωB97M-V's.", "its_parts_kJ_per_mol": {"ωB97M-V electronic energy": 17.1, "spin–orbit shift": 0.1, "PBE0-D3(BJ) zero-point energy": -0.9, "heating to 298 K": -4.0}, "PBE0-D3(BJ)_entropy_at_298_K_J_per_mol_K": 153, "ωB97M-V_Gibbs_energy_at_1_bar_kJ_per_mol": {"298 K": -33, "500 K": -70, "700 K": -107}, "D3(BJ)_dispersion's_part_of_PBE0's_value_kJ_per_mol": 16.8}, "ceilings_on_the_rate": {"method": "A rough ceiling, as no path was searched: the equilibrium constant, times the rate at which the two products would rejoin if every collision of hard spheres 5 Å across did so, and at most kT/h. A barrier to rejoining, a change of spin or the need to line up makes the real rate lower, perhaps by powers of ten. It's the forward rate alone, in the high-pressure limit, so a small molecule at a reactor's pressure can be far slower, and a surface far faster. The rates aren't checked against measurements, and an error of 10 kJ/mol changes one 8-fold at 300 °C. The methods share their entropies, whose error can be tenfold too, and isn't in the spread.", "200 °C": "In every method it's at the cap that kT/h sets, 10^13.0 per s, so the energies don't limit it.", "300 °C": "In every method it's at the cap that kT/h sets, 10^13.1 per s, so the energies don't limit it.", "400 °C": "In every method it's at the cap that kT/h sets, 10^13.1 per s, so the energies don't limit it."}, "species": [{"species": "[BCl2I]2", "name": "dichloroiodoborane dimer", "formula": "B2Cl4I2", "spin": "singlet", "starts_relaxed": {"by the learned potential": 48, "by DFT, until clearly higher": 7}, "in_PBE0-D3(BJ)": {"bonds_to_the_centre": [{"ligand": "Cl", "count": 4, "distances_Å": {"B–Cl": 1.734}, "bond_order": 1.23, "relaxed_force_constant_N_per_m": 360, "ligand's_intrinsic_charge_e": -0.03}, {"ligand": "I", "count": 2, "distances_Å": {"B–I": 2.121}, "bond_order": 1.21, "relaxed_force_constant_N_per_m": 225, "ligand's_intrinsic_charge_e": 0.08}], "angles_degrees": {"Cl–B–Cl": [120], "Cl–B–I": [120]}, "distance_between_the_centres_Å": 4.124, "bond_order_between_the_centres": 0.0, "centre's_charge_e": {"intrinsic": -0.02, "Bader": 1.62}, "dipole_moment_D": 0.02, "highest_filled_level_eV": -7.9, "orbital_gap_eV": 5.79, "zero_point_energy_kJ_per_mol": 36.6, "entropy_at_298_K_J_per_mol_K": 484, "strongest_harmonic_infrared_bands_[cm⁻¹,km/mol]": [[393, 14], [834, 47], [845, 482], [962, 91], [973, 405]], "atoms_Å": "B 0.000 0.000 0.000; Cl -1.329 0.451 -1.018; Cl 0.853 -1.481 -0.284; I 0.566 1.254 1.614; B 3.627 1.852 -0.652; Cl 4.323 0.373 -0.079; Cl 3.943 3.344 0.174; I 2.403 1.844 -2.385"}}, {"species": "BCl2I", "name": "dichloroiodoborane", "formula": "BCl2I", "spin": "singlet", "starts_relaxed": {"by the learned potential": 16, "by DFT, until clearly higher": 3}, "in_PBE0-D3(BJ)": {"bonds_to_the_centre": [{"ligand": "Cl", "count": 2, "distances_Å": {"B–Cl": 1.735}, "bond_order": 1.23, "relaxed_force_constant_N_per_m": 360, "ligand's_intrinsic_charge_e": -0.03}, {"ligand": "I", "count": 1, "distances_Å": {"B–I": 2.118}, "bond_order": 1.23, "relaxed_force_constant_N_per_m": 230, "ligand's_intrinsic_charge_e": 0.08}], "angles_degrees": {"Cl–B–Cl": [120], "Cl–B–I": [120]}, "centre's_charge_e": {"intrinsic": -0.01, "Bader": 1.61}, "dipole_moment_D": 0.11, "highest_filled_level_eV": -7.91, "orbital_gap_eV": 5.86, "zero_point_energy_kJ_per_mol": 17.8, "entropy_at_298_K_J_per_mol_K": 319, "strongest_harmonic_infrared_bands_[cm⁻¹,km/mol]": [[382, 3], [406, 1], [845, 350], [965, 288]], "atoms_Å": "B 0.000 0.000 0.000; Cl -1.650 -0.532 -0.055; Cl 0.895 -0.104 1.482; I 0.921 0.776 -1.742"}}], "notes_on_the_results": {"remarks": ["The lowest dimer found is a loose pair, with no bonded bridge."]}, "run_times": ["search over shapes, conformers and spins, with the learned potential OrbMol-v2, 2 runs (4 to 8 atoms): 14 to 42 s each on 4 vCPUs (AMD EPYC).", "PBE0-D3(BJ) relaxations and vibrations, in the DFT code (8 atoms): 779 s on 8 vCPUs (AMD EPYC).", "single points in four functionals, with PBE0's charges and bond orders, in the DFT code (8 atoms): 104 s on 8 vCPUs (AMD EPYC).", "PBE0-D3(BJ) relaxations and vibrations, in the DFT code (4 atoms): 155 s on 4 vCPUs (AMD EPYC).", "single points in four functionals, with PBE0's charges and bond orders, in the DFT code (4 atoms): 46 s on 4 vCPUs (AMD EPYC).", "PBE0 single points without and with spin–orbit coupling, in the DFT code, 2 runs (4 to 8 atoms): 8 to 28 s each on 4 vCPUs (AMD EPYC).", "CCSD(T) in a triple-zeta basis, and MP2 in a quadruple-zeta one, in the DFT code (8 atoms): 172 s on 16 vCPUs (AMD EPYC).", "CCSD(T) in a triple-zeta basis, and MP2 in a quadruple-zeta one, in the DFT code (4 atoms): 14 s on 8 vCPUs (AMD EPYC)."]}